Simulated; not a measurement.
{"formula": "Y4AuTe2Se", "space_group": "P2/m", "property": "Mössbauer parameters", "of": {"nucleus": "197Au"}, "method": {"name": "r²SCAN+rVV10", "program": "dft", "known_error": "Those of linear gold(I) were 11 to 38% too small, and those of square-planar gold(III) up to 1.9 mm/s off, most of all where the measured one is near zero."}, "notes": ["Spin–orbit coupling is left out, which can move the gradients at and beside Au and Te. In our tests it moved some heavy elements' by next to nothing, and Bi's in Bi₂Se₃ by over half.", "Where the asymmetry is near 1, the signs and Vzz's axis say little.", "The line was fitted to shifts from −1.47 to +2.45 mm/s, so one outside that range may be further off."], "structure": {"cell": {"a": 7.434, "b": 4.125, "c": 7.438, "beta": 108.35}, "sites": [["Y", "2m", 0.2532, 0, 0.7747], ["Y", "2n", 0.2342, 0.5, 0.2232], ["Au", "1a", 0, 0, 0], ["Te", "1f", 0, 0.5, 0.5], ["Te", "1g", 0.5, 0, 0.5], ["Se", "1e", 0.5, 0.5, 0]], "relaxed_in": "r²SCAN+rVV10", "starting_structure": "a calculated one from the Alexandria database"}, "values": {"sites": {"Au": {"isomer_shift_mm_per_s": null, "quadrupole_splitting_mm_per_s": 3.21, "Vzz_1e21_V_per_m2": 26.7, "asymmetry": 0.93, "Vzz_axis": "along b"}}}, "ground_state": {"method": "r²SCAN+rVV10", "program": "dft", "energy_above_hull_meV_per_atom": 23, "magnetic_order": "none"}, "notes_on_the_results": {"notes": ["The parameters are for atoms at rest. Velocities are for the γ ray of 77.3 keV. The splitting has the sign of eQVzz, for the ground level's tabulated quadrupole moment Q of +547 mb (Stone, IAEA, INDC(NDS)-0833, 2021).", "At Au the isomer shift comes out as +8.14 mm/s.", "By Löwdin's projections in the DFT code, Au's d orbitals hold 9.51 electrons, and dxy + dx²−y² − (dxz + dyz)/2 − dz² is 0.00, with z along the axis of Vzz. These counts move charge from anions to cations, so they compare only between sites with like neighbours, and to about 0.03 electron. A positive imbalance makes Vzz more positive, but uneven p orbitals, which aren't counted, often outweigh it.", "The isomer shift is against a source in Pt, from the density at the nucleus by a straight line that is fitted to the measured shifts of 12 sites. It misses those by nearly a fifth of their range, so the shift isn't given as a value."]}, "run_times": {"this_property": ["r²SCAN+rVV10 single point with electric field gradients (8 atoms, 1,760 k-points): 56 s on 16 vCPUs (Intel Xeon).", "r²SCAN+rVV10 single point with electric field gradients on a coarser k-mesh as a check (8 atoms, 864 k-points): 49 s on 4 vCPUs (Intel Xeon).", "r²SCAN+rVV10 single point (8 atoms, 384 k-points): 18 s on 16 vCPUs (AMD EPYC).", "Together these used 23 vCPU-minutes."]}}